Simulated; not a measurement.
{"formula": "TaAl10", "space_group": "Fd-3m", "property": "optical response and colour of a metal", "method": {"name": "r²SCAN", "program": "dft", "known_error": "In our tests on 21 metals, its reflectance near 633 nm missed the measured one by 4 percentage points in the median, but by 19 to 28 in copper, TiN and AuAl₂, and in an earlier test by 38 in VN."}, "notes": ["The spectrum is that of independent particles, without local fields or spin–orbit coupling. The free electrons' damping isn't calculated, but taken as 0.1 eV. The transitions between bands are smeared by 0.1 eV, and their lifetimes, which would smooth peaks and dips, are left out.", "A reflectance is a flat surface's at normal incidence, and the colour is that of its mirror reflection in daylight. They and ε are means over polarisations. The film is free-standing and has that mean ε, and the sunlight is AM1.5G. The sphere is far smaller than the wavelength, and a value for a range is a mean over photon energy.", "The lowest plasmon is taken as the first energy at which ε₁ rises through zero with an ε₂ under 2, or under 5 if that zero is sharp. The strongest peak of energy loss can lie far higher. Over 8 eV ε₁ often grazes zero, so the plasmon can be many eV wide, and another zero could have counted. Its energy hasn't been tested against measurement."], "values": {"unscreened_plasma_energy_of_free_electrons_eV": 2.66, "lowest_plasmon_eV": 16.31, "interband_onset_eV": null, "reflectance_percent": {"450 nm": 66, "550 nm": 65, "633 nm": 65, "650 nm": 66}, "permittivity_at_633_nm": {"ε1": -7.6, "ε2": 33}, "interband_ε2": {"0.5 eV": 86, "0.75 eV": 67, "1 eV": 71, "1.25 eV": 71, "1.5 eV": 49, "2 eV": 32, "3 eV": 21, "5 eV": 7.0}, "plasmonic_quality_−ε1/ε2_at_633_nm": 0.23, "colour_CIELAB": {"L*": 84, "a*": 1, "b*": -1, "C*": 1}, "sunlight_absorbed_by_an_opaque_piece_percent": 32, "daylight_through_a_10_nm_film_percent": 13, "absorption_of_a_small_sphere_in_water_um2_per_um3": {"400 to 700 nm": 9.2, "700 to 1350 nm": 2.7}, "mean_interband_ε2_from_800_to_2500_nm": 67}, "structure": {"origin_choice": 2, "cell": {"a": 14.596}, "sites": [["Ta", "16c", 0, 0, 0], ["Al", "16d", 0.5, 0.5, 0.5], ["Al", "48f", 0.2672, 0.125, 0.125], ["Al", "96g", 0.0605, 0.0605, 0.821]], "relaxed_in": "r²SCAN", "starting_structure": "a guess, made by putting other elements into another crystal's structure, and relaxing or resizing it with learned potentials"}, "ground_state": {"method": "r²SCAN", "program": "dft", "energy_above_hull_meV_per_atom": 63, "magnetic_order": "none"}, "notes_on_the_results": {"notes": ["The mean ε₁ first rises through zero at 0.56 eV, but with an ε₂ of 79 that is too damped to count as a plasmon. The lowest zero that is sharp, or has little loss, is the plasmon at 16.31 eV.", "The mean ε₂ of the transitions between bands is already over 1 at 0.3 eV, the lowest energy that is looked at, so no onset is given. A clear window, in which it stays under 1 just above the plasmon, is looked for only where the plasmon lies under 5 eV.", "The absorption of a small sphere of it in water has no strong, clear peak between 0.5 and 5 eV, but rises to 49 μm² per μm³ by 5 eV. The sphere's plasmon needs ε₁ near −3.5 and a small ε₂."]}, "run_times": {"this_property": ["r²SCAN single point with independent-particle optics (44 atoms, 5×5×5 k-mesh, 334 bands, k·p interpolation between the k-points): 57 s on 16 vCPUs (Intel Xeon)."]}}